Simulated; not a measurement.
{"formula": "MgH2", "space_group": "P4_2/mnm", "property": "relaxed structure and ground state", "method": {"name": "PBEsol", "program": "dft", "in_general": "The crystal is relaxed with density functional theory in a plane-wave PAW code, using PBEsol, a GGA functional, with spin. DFT starts from a learned potential's guess (PET-MAD or PET-OMat) where that lies near the starting structure, and from the starting structure too where the guess goes far. A few collinear magnetic orders are tried wherever a moment survives, and the relaxation keeps the starting symmetry unless such an order lowers it. All this is at 0 K, for perfectly ordered crystals, without zero-point energy, spin–orbit coupling, a Hubbard U or long-range dispersion forces."}, "structure": {"cell": {"a": 4.476, "c": 3.008}, "sites": [["Mg", "2a", 0, 0, 0], ["H", "4f", 0.3045, 0.3045, 0]], "relaxed_in": "PBEsol", "starting_structure": "a measured one from the Crystallography Open Database", "before_relaxation": {"space_group": "P4_2/mnm", "cell": {"a": 4.517, "c": 3.021}, "sites": [["Mg", "2a", 0, 0, 0], ["H", "4f", 0.306, 0.306, 0]]}}, "values": {"volume_Å3_per_atom": 10.04, "density_g_per_cm3": 1.45, "formation_energy_eV_per_atom": -0.207, "band_gap_eV": 3.47, "least_direct_gap_eV": 4.39, "magnetic_order": "none"}, "measured": ["Measured at an unlisted temperature: a = 4.517 Å and c = 3.021 Å (Ellinger et al., Journal of the American Chemical Society 77, 2647, 1955; COD 4124639). The relaxed volume is 2.2% smaller. In the measured cell, the relaxed fractional coordinates put every atom within 0.01 Å of its measured place."], "notes_on_the_results": {"notes": ["Relaxed MgH₂: space group P4_2/mnm, 6 atoms in the primitive cell, 10.04 Å³ per atom, 1.45 g/cm³", "Neighbours: Mg has 6 H (2 at 1.93 and 4 at 1.95 Å) [MgH₆ octahedron, angles 79 to 101°]. H has 3 Mg (1 at 1.93 and 2 at 1.95 Å). The shortest Mg–Mg distance is 3.01 Å.", "Formation energy: −0.207 eV per atom, from hcp Mg (space group P6_3/mmc) and H₂ molecules.", "Magnetism: no moments survive from a start with parallel spins.", "Band gap (PBEsol): 3.47 eV, indirect, from a point near k = (0.15, 0.15, 0.07) to a point near k = (0.4, 0.4, 0.5). The least direct gap is 4.39 eV, at a point near k = (0.35, 0.35, 0.5). Here k is in the reciprocal axes of the conventional cell."]}, "run_times": {"this_calculation": ["PBEsol single point, 2 runs (6 atoms): 1 s (588 k-points) and 4 s (144 k-points, spin-polarised) on 4 vCPUs.", "PBEsol relaxation (6 atoms, 144 k-points, 4 steps): 3 s on 4 vCPUs (AMD EPYC).", "PBEsol single point with band energies, 3 runs (6 atoms, 144 k-points): from 1 s (bands at 25 k-points) to 2 s (bands at 18 k-points) on 4 vCPUs, summing to 5 s.", "Together these used 52 vCPU-seconds."]}}